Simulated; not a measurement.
{"formula": "Ra2EuB6O12", "space_group": "R-3", "property": "relaxed structure and formation energy", "method": {"name": "r²SCAN", "program": "dft", "known_error": "On oxides and halides in our tests, it missed measured formation enthalpies by 0.07 eV per atom and volumes by 1% on average."}, "notes": ["DFT took every step of the relaxation. No distortion of lower symmetry was looked for, except any that an order of spins or orbitals brings, so the crystal may be unstable against one.", "The hull is built from a list of measured and predicted phases of these elements, in the same method. Most of those were relaxed by a learned potential and then loosely by DFT, which in a few left the potential's cell as it was.", "A label such as O1 counts that element's sites, in the structure's order.", "Our list of phases has no other structure of this formula, so none was compared.", "Nearly all the compounds of Ra from which the hull is built are copies of like elements' compounds, so a missing competing phase is likelier than usual.", "r²SCAN can make the volume of a compound of divalent Eu 5% too small.", "Radium has no stable isotope, so this crystal is radioactive.", "r²SCAN can choose the wrong magnetic order in a metal."], "caution": "Some of these results are doubtful; see the notes after them.", "structure": {"cell": {"a": 7.333, "c": 18.479}, "sites": [["Ra", "6c", 0, 0, 0.2084], ["Eu", "3a", 0, 0, 0], ["B", "18f", 0.0444, 0.2131, 0.5816], ["O", "18f", 0.0059, 0.7478, 0.0895], ["O", "18f", 0.0425, 0.2058, 0.4163]], "relaxed_in": "r²SCAN", "before_relaxation": {"source": "a guess, made by putting other elements into another crystal's structure, with its cell estimated from like compounds, by learned potentials and a fit to DFT's volumes", "space_group": "R-3", "cell": {"a": 7.366, "c": 18.307}, "sites": [["Ra", "6c", 0, 0, 0.2068], ["Eu", "3a", 0, 0, 0], ["B", "18f", 0.0457, 0.2163, 0.5792], ["O", "18f", 0.0006, 0.7486, 0.0907], ["O", "18f", 0.0437, 0.2089, 0.4193]]}}, "values": {"formation_energy_eV_per_atom": -2.867, "energy_above_hull_meV_per_atom": 0, "cohesive_energy_eV_per_atom": 6.5, "band_gap_eV": 0.0, "states_at_fermi_level_per_eV_per_atom": 0.05, "unenhanced_sommerfeld_coefficient_mJ_per_K2_per_mol_of_atoms": 0.11, "density_g_per_cm3": 4.98, "volume_Å3_per_atom": 13.66, "magnetic_order": "ferromagnetic", "kind_of_order_is_decided_in_this_method": false, "net_moment_μB_per_formula_unit": 7.0, "formation_energy_with_spin_orbit_eV_per_atom": -2.865, "band_gap_with_spin_orbit_eV": 0.0, "states_at_fermi_level_with_spin_orbit_per_eV_per_atom": null, "dimensions_of_bonding": 3, "is_polar": false, "nearest_neighbours_Å": {"B–O": 1.32, "Eu–O": 2.5, "Ra–O": 2.88}, "neighbours": {"Ra": "9 O (3 at 2.88, 3 at 2.89 and 3 at 3.06 Å)", "Eu": "6 O at 2.50 Å [EuO₆ octahedron, angles 81 to 99°]", "B": "3 O (1 at 1.32, 1 at 1.40 and 1 at 1.41 Å)", "O1": "1 B at 1.32 Å, 1 Eu at 2.50 Å and 2 Ra at 2.88 and 2.89 Å", "O2": "2 B at 1.40 and 1.41 Å (123° apart) and 1 Ra at 3.06 Å"}, "shortest_distances_of_other_pairs_Å": {"Ra–B": 3.38, "Ra–Eu": 3.85}, "lowest_mixture_of_other_formulas": [{"formula": "RaB2O4", "space_group": "R-3c", "share_of_atoms": 0.667, "formation_energy_eV_per_atom": -2.853, "structure_is_by_analogy": true}, {"formula": "EuB4O7", "space_group": "Pmn2_1", "share_of_atoms": 0.215, "formation_energy_eV_per_atom": -2.792, "structure_is_from": "the Materials Project"}, {"formula": "Eu12O3(BO3)8", "space_group": "P-62m", "share_of_atoms": 0.114, "formation_energy_eV_per_atom": -3.142, "structure_is_by_analogy": true}, {"formula": "EuB6", "space_group": "Pm-3m", "share_of_atoms": 0.005, "formation_energy_eV_per_atom": -0.55, "structure_is_from": "the Materials Project"}], "energy_above_that_mixture_meV_per_atom": -6}, "notes_on_the_results": {"notes": ["The values with spin–orbit coupling rest on a further run, with no atom moved and the spins started along c. All the others leave it out. The states vary steeply with energy near the Fermi level, so their average can be far from the density at that level itself.", "The states at the Fermi level are averaged over about 0.1 eV. Its bands overlap so little that this average may be what gives it most of them, so they and the Sommerfeld coefficient are only rough.", "Through its 9 O, Ra shares a face with 1 Eu, edges with 3 Ra and 3 B, and corners with 3 Eu and 6 B. Through its 6 O, Eu shares faces with 2 Ra, and corners with 6 Ra and 6 B. Through its 3 O, B shares an edge with 1 Ra, and corners with 2 Ra, 1 Eu and 2 B (B–O–B 123°).", "The formation energy is relative to bcc Ra, distorted bcc Eu (antiferromagnetic in r²SCAN), α-rhombohedral B and O₂ molecules.", "The relaxed crystal is itself among the listed phases, one built by analogy with a form of Ba₂CaB₆O₁₂.", "The magnetic order is undecided, since the lowest states are too close to rank with confidence. The spins lie 7.3 Å or more apart and hardly couple, so they would be paramagnetic at all but the lowest temperatures.", "Any gap is under 0.05 eV, as the valence and conduction bands touch or nearly do. They are at most 0.01 eV apart. r²SCAN puts europium's filled 4f states too high, which often closes a gap, and then makes its magnetic order unreliable. In that functional the crystal's electrons nearly fill whole bands, so the real one may well be a semiconductor.", "With spin–orbit coupling it has no gap, as the valence and conduction bands, of both spins together, touch."]}, "run_times": {"relaxation_and_ground_state": ["r²SCAN single point (21 atoms, 3×3×3 k-mesh, spin-polarised): 41 s on 4 vCPUs (Intel Xeon).", "r²SCAN single point, 9 runs (spin-polarised): from 10 s (21 atoms, 128 k-points, light settings) to 2.7 min (42 atoms, 64 k-points, light settings) on 16 vCPUs, summing to 7.6 min.", "r²SCAN relaxation, 3 runs (21 atoms, spin-polarised): from 2.8 min (5×5×5 k-mesh, 11 steps) to 3.8 min (7×7×7 k-mesh, 2 steps) on 16 vCPUs, summing to 10 min.", "r²SCAN single point with band energies, 3 runs (21 atoms, 7×7×7 k-mesh, spin-polarised): from 45 s (bands at 25 k-points) to 69 s (bands at 147 k-points) on 16 vCPUs (Intel Xeon), summing to 2.8 min.", "r²SCAN single point with density of states (21 atoms, 4×4×4 k-mesh, 8×8×8 k-mesh for the density of states, spin-polarised): 36 s on 16 vCPUs (Intel Xeon).", "r²SCAN+SOC single point with density of states (21 atoms, 4×4×4 k-mesh, 8×8×8 k-mesh for the density of states): 1.9 min on 16 vCPUs (AMD EPYC).", "r²SCAN+SOC single point with band energies (21 atoms, 4×4×4 k-mesh, bands at 14 k-points): 2.1 min on 16 vCPUs (Intel Xeon).", "Together these used 6.8 vCPU-hours."]}}